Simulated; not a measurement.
{"formula": "Fe3NiPt4", "space_group": "Pmma", "property": "orbital make-up of the electronic states", "method": {"name": "r²SCAN, with Löwdin's projections of the states", "program": "our DFT code", "known_error": "In our tests on 61 crystals, our DFT code and VASP agreed within 0.05 eV on a centre and 1 point on a share nine times in ten, but another choice of orbitals often changes a share by 10 to 60% of itself, and typically moves a centre by 0.1 eV, or by 0.3 for an early metal's d and 0.7 for a metal's p."}, "notes": ["Our DFT code projects the states on free atoms' orbitals, made orthogonal by Löwdin's method, and our own script averages over energy, so counts and shares are approximate.", "A shell's centre is the mean energy of the middle 80% of its filled states, over all its element's atoms, and its marks are the means around their 10% and 90% points. Its count includes its share of the bonds, so a formally empty shell has one too.", "Energies are from the Fermi level, and states are counted down to −12 eV. A shell may have gaps between its marks, so its centre is a mean and needn't be a level. Weight in a distant band can pull a mark far out, and the centre too.", "Densities of states are of both spins, and are converged to about 5%, except beside narrow peaks and in dips. Those at the Fermi level are averaged over about 0.1 eV, so beside a steep edge they take in its tail.", "The rest of the states lies in shells that aren't named, such as most elements' outer s, or in no orbital, as between the atoms. Most metals' empty p shells aren't projected on, so their neighbours' counts and shares take in part of that weight.", "These states are calculated without spin–orbit coupling, which would split Pt 5d.", "The remaining notes are on the crystal's structure and ground state.", "r²SCAN puts the magnetic metals Cr, Fe and Co too low in energy beside many of their compounds, so one that has been made can seem unstable, most of all where that element is among its competing phases.", "r²SCAN can give a metal moments that are too large, or that the real one lacks, and can choose the wrong order."], "structure": {"cell": {"a": 8.7, "b": 5.483, "c": 4.6}, "sites": [["Fe", "2a", 0, 0, 0], ["Fe", "2e", 0.25, 0, 0.346], ["Fe", "2f", 0.25, 0.5, 0.3414], ["Ni", "2b", 0, 0.5, 0], ["Pt", "4h", 0, 0.2503, 0.5], ["Pt", "4k", 0.25, 0.2536, 0.8588]], "relaxed_in": "r²SCAN", "starting_structure": "a calculated one from the Alexandria database"}, "values": {"filled_shells": {"Fe 3d": {"electrons_per_atom": 6.5, "centre_eV": -3.44, "lower_mark_eV": -5.7, "upper_mark_eV": -0.8}, "Ni 3d": {"electrons_per_atom": 8.8, "centre_eV": -2.06, "lower_mark_eV": -4.3, "upper_mark_eV": -0.7}, "Pt 5d": {"electrons_per_atom": 9.0, "centre_eV": -3.73, "lower_mark_eV": -6.0, "upper_mark_eV": -1.3}}, "states_at_the_fermi_level_per_eV_per_atom": 0.46, "mean_states_per_eV_per_atom_in_ranges_from_the_fermi_level": {"−1.5 to 0 eV": 1.08, "−0.3 to 0 eV": 0.74, "0 to 0.3 eV": 0.37, "0 to 1.5 eV": 0.8}, "shares_at_the_fermi_level_percent": {"Fe 3d": 41, "Pt 5d": 24, "Ni 3d": 15, "the rest": 20}, "states_at_the_fermi_level_per_eV_per_atom_of_its_element": {"Fe 3d": 0.5, "Ni 3d": 0.55, "Pt 5d": 0.22}}, "ground_state": {"method": "r²SCAN", "program": "our DFT code", "energy_above_hull_meV_per_atom": 25, "magnetic_order": "ferromagnetic"}, "notes_on_the_results": {"notes": ["Within 1.5 eV of the Fermi level the density of states, per eV and atom and averaged over about 0.1 eV, is highest (1.69) at −1.25 eV. Within 1.5 eV of the Fermi level it is lowest (0.34) at +0.15 eV."]}, "run_times": {"this_property": ["Our DFT code, r²SCAN single point with density of states (16 atoms, 224 k-points, 1,344-point k-mesh for the density of states, spin-polarised): 3.7 min on 16 vCPUs (Intel Xeon)."]}}